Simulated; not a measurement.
{"formula": "BaZnGeO4", "space_group": "P6_3", "property": "refractive index and optical absorption", "method": {"name": "r²SCAN by independent particles, moved to HSE06's gap, without excitons, local fields, phonons or spin–orbit coupling", "program": "dft", "known_error": "In our tests on 54 crystals with direct gaps over 1.2 eV, it missed the refractive index measured below the gap by 3% on average, while Abbe numbers were about a quarter too high, and absorption near the edge was often only half the measured."}, "notes": ["The remaining notes are on the crystal's structure and ground state.", "The gap in r²SCAN is typically 20 to 30% too narrow, by our tests."], "values": {"refractive_index_at_long_wavelengths": 1.75, "electronic_permittivity": 3.06, "refractive_index_at_589_nm": 1.77, "refractive_index_at_589_nm_by_polarisation": {"across c": 1.78, "along c": 1.76}, "birefringence_at_long_wavelengths": 0.019, "birefringence_at_589_nm": 0.02, "abbe_number": 43, "onset_of_direct_absorption_at_1_per_μm_eV": 4.94, "onset_above_band_gap_eV": 0.13, "onset_of_direct_absorption_at_10_per_μm_eV": 5.72, "direct_absorption_at_589_nm_per_μm": 0, "efficiency_of_an_ideal_solar_cell_0.5_μm_thick_by_direct_absorption_percent": 0.0}, "structure": {"cell": {"a": 9.326, "c": 8.85}, "sites": [["Ba", "2a", 0, 0, 0.0021], ["Ba", "2b", "1/3", "2/3", 0], ["Ba", "2b", "1/3", "2/3", 0.471], ["Zn", "6c", 0.0082, 0.3407, 0.1773], ["Ge", "6c", 0.0138, 0.3308, 0.7798], ["O", "6c", 0.0869, 0.3628, 0.9665], ["O", "6c", 0.1018, 0.5701, 0.2427], ["O", "6c", 0.1093, 0.8843, 0.2587], ["O", "6c", 0.1909, 0.4189, 0.6648]], "relaxed_in": "r²SCAN", "starting_structure": "a calculated one from the Alexandria database"}, "ground_state": {"method": "r²SCAN", "program": "dft", "energy_above_hull_meV_per_atom": 17, "magnetic_order": "none"}, "notes_on_the_results": {"notes": ["Every transition is moved up by 1.17 eV, which makes the least direct gap 4.87 eV, as in HSE06. The band gap in HSE06 is 4.81 eV, and without phonons nothing is absorbed between the two.", "The transition across r²SCAN's least direct gap, at Γ, is allowed: its Kane energy 2|p|²/m is 1.59 eV, as a mean over polarisations (0.14 across c and 4.5 along c). That is summed over the 3 transitions within about 0.03 eV of the lowest. Another strong transition lies only 0.14 eV higher, and isn't counted.", "Some polarisation reaches 1 per μm at 4.88 eV, and at 5.01 eV all of them do, a spread of 0.13 eV. By axis, it is first reached at 5.01 eV across c and 4.88 eV along c.", "Up to 12 eV, the mean ε₂, smoothed by 0.1 eV, has a peak of 2.8 at 8.8 eV.", "The onsets share the error of HSE06's gap. In our tests on crystals other than halides to which it gave 4 to 6 eV, HSE06 missed 14 measured band gaps by 0.4 eV on average, nearly always too narrow, and 28 edges of absorption by as much, either way."]}, "run_times": {"this_property": ["HSE06 single point with band energies (42 atoms, 12 k-points, bands at 5 k-points): 91 s on 16 vCPUs (AMD EPYC).", "r²SCAN single point with independent-particle optics (42 atoms, 36 k-points, 347 bands, k·p interpolation between the k-points): 3.8 min on 4 vCPUs (AMD EPYC).", "r²SCAN single point with independent-particle optics (42 atoms, 36 k-points, 1 k-point for the optics, 106 empty bands): 40 s on 16 vCPUs (AMD EPYC).", "Together these used 50 vCPU-minutes."]}}